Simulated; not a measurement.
{"formula": "Cr6RuIr5", "space_group": "Immm", "property": "Mössbauer parameters", "of": {"nucleus": "193Ir"}, "method": {"name": "r²SCAN", "program": "dft", "known_error": "These runs use the DFT code's usual PAW data, as the ground state did."}, "notes": ["The hyperfine field rests on the calculated magnetic order, leaves out its orbital and dipolar parts, which can be as large, and isn't given as a value. It has hardly been tested at this nucleus, and may be several times off.", "Spin–orbit coupling is left out, which can move the gradients at and beside Ir. In our tests it moved some heavy elements' by next to nothing, and Bi's in Bi₂Se₃ by over half.", "The gradients are those of the magnetic state, whose order, uneven filling of the orbitals or slight distortion can give a site a gradient or an asymmetry that the structure's symmetry forbids.", "The remaining notes are on the crystal's structure and ground state.", "r²SCAN puts the magnetic metals Cr, Fe and Co too low in energy beside many of their compounds, so one that has been made can seem unstable, most of all where that element is among its competing phases.", "r²SCAN can give a metal moments that are too large, or that the real one lacks, and can choose the wrong order.", "r²SCAN's large moments on Cr made several metals' volumes over 5% too large in our tests."], "values": {"sites": {"Ir1": {"isomer_shift_mm_per_s": 1.14, "quadrupole_splitting_mm_per_s": 1.29, "Vzz_1e21_V_per_m2": 8.32, "asymmetry": 0.2, "Vzz_axis": "along b", "contact_hyperfine_field_T": null}, "Ir2": {"isomer_shift_mm_per_s": 1.33, "quadrupole_splitting_mm_per_s": 0.9, "Vzz_1e21_V_per_m2": 5.81, "asymmetry": 0.1, "Vzz_axis": "along b", "contact_hyperfine_field_T": null}, "Ir3": {"isomer_shift_mm_per_s": 1.16, "quadrupole_splitting_mm_per_s": 1.08, "Vzz_1e21_V_per_m2": 7.02, "asymmetry": 0.02, "Vzz_axis": "along b", "contact_hyperfine_field_T": null}}, "mean_isomer_shift_mm_per_s": 1.23}, "structure": {"cell": {"a": 3.826, "b": 7.418, "c": 11.484}, "sites": [["Cr", "4g", 0, 0.2497, 0], ["Cr", "8l", 0, 0.2499, 0.3331], ["Ru", "2b", 0, 0.5, 0.5], ["Ir", "2c", 0.5, 0.5, 0], ["Ir", "4i", 0, 0, 0.1652], ["Ir", "4j", 0.5, 0, 0.3328]], "relaxed_in": "r²SCAN", "starting_structure": "a calculated one from the Alexandria database"}, "ground_state": {"method": "r²SCAN", "program": "dft", "energy_above_hull_meV_per_atom": 40, "magnetic_order": "antiferromagnetic"}, "notes_on_the_results": {"notes": ["The parameters are for atoms at rest. Velocities are for the γ ray of 73 keV. The splitting has the sign of eQVzz, for the ground level's tabulated quadrupole moment Q of +751 mb (Stone, IAEA, INDC(NDS)-0833, 2021). A site's number counts its element's sites in the structure's order.", "At Ir1 the calculation gives a contact hyperfine field of size 2.2 T.", "At Ir2 the calculation gives a contact hyperfine field of size 0.2 T.", "At Ir3 the calculation gives a contact hyperfine field of size 0.3 T.", "By Löwdin's projections in the DFT code, Ir1's d orbitals hold 7.96 electrons, and dxy + dx²−y² − (dxz + dyz)/2 − dz² is −0.09, with z along the axis of Vzz; Ir2's d orbitals hold 7.95 electrons, and dxy + dx²−y² − (dxz + dyz)/2 − dz² is −0.09, with z along the axis of Vzz; Ir3's d orbitals hold 7.96 electrons, and dxy + dx²−y² − (dxz + dyz)/2 − dz² is −0.08, with z along the axis of Vzz. These counts move charge from anions to cations, so they compare only between sites with like neighbours, and to about 0.03 electron. A positive imbalance makes Vzz more positive, but uneven p orbitals, which aren't counted, often outweigh it.", "The isomer shift is against Ir metal, from the density at the nucleus by a straight line that is fitted to the measured shifts of 7 sites. So few sites make the known error itself unsure, and five of them are complex ions, which we calculated in salts of our own choice."]}, "run_times": {"this_property": ["r²SCAN single point with electric field gradients (24 atoms, 576 k-points, spin-polarised): 2.0 min on 16 vCPUs (Intel Xeon).", "r²SCAN single point with electric field gradients on a coarser k-mesh as a check (24 atoms, 270 k-points, spin-polarised): 3.7 min on 16 vCPUs (Intel Xeon).", "r²SCAN single point (24 atoms, 270 k-points, spin-polarised): 2.8 min on 16 vCPUs (Intel Xeon).", "Together these used 2.3 vCPU-hours."]}}